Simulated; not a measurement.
{"formula": "PbCuVO4(OH)", "space_group": "Pnma", "property": "orbital make-up of the electronic states", "method": {"name": "r²SCAN+U (U = 3 eV on Cu and 1 eV on V), with Löwdin's projections of the states", "program": "our DFT code", "known_error": "In our tests on eleven compounds of Cr to Ni, VASP's U, which acts on other orbitals than our DFT code's, gave the d states 1 to 9 points more of the valence edge, in one made the lowest empty state another band's, and moved the d states' centre up by up to 0.4 eV and the anion's p down by up to 0.6 in the five where those were compared, while another choice of orbitals often changes a share by 10 to 60% of itself."}, "notes": ["Our DFT code projects the states on free atoms' orbitals, made orthogonal by Löwdin's method, and our own script averages over energy, so counts and shares are approximate.", "A shell's centre is the mean energy of the middle 80% of its filled states, over all its element's atoms, and its marks are the means around their 10% and 90% points. Its count includes its share of the bonds, so a formally empty shell has one too.", "What a shell has below the lowest energy that is counted, as in the 2s bands of N, O and F, is left out, so its count can be short.", "Energies are from the valence-band top, and states are counted down to −12 eV, or −17 for Pb 6s. A shell may have gaps between its marks, so its centre is a mean and needn't be a level. Weight in a distant band can pull a mark far out, and the centre too.", "The U lowers the filled states of the shell that it acts on and raises the empty ones, so these figures depend on its size.", "The shares of the highest filled and the lowest empty state are means over any states that are degenerate with them. Those within 0.3 eV can differ, since a flatter band nearby can outweigh that state.", "The rest of the states lies in shells that aren't named, such as most elements' outer s, or in no orbital, as between the atoms. Most metals' empty p shells aren't projected on, so their neighbours' counts and shares take in part of that weight.", "These states are calculated without spin–orbit coupling, which would split Pb 6p.", "The remaining notes are on the crystal's structure and ground state.", "In our tests on ten oxides and oxychlorides of divalent Cu, the gap in r²SCAN with a U missed measured ones by 0.4 eV on average, and was from 1.0 too narrow to 0.4 too wide.", "r²SCAN+U can choose the wrong magnetic order, or give one to a crystal that really has none.", "Where Cu is beyond divalent, the gap and the moments can be false: r²SCAN with a U gave both to LaCuO₃, whose films are paramagnetic metals (Wang et al., arXiv:2504.07369, 2025)."], "caution": "The crystal's structure or ground state is in some doubt; see the notes after the results.", "structure": {"cell": {"a": 7.717, "b": 6.043, "c": 9.233}, "sites": [["Pb", "4c", 0.1374, 0.25, 0.3304], ["Cu", "4a", 0, 0, 0], ["V", "4c", 0.1177, 0.25, 0.6979], ["O", "4c", 0.1391, 0.25, 0.0628], ["O", "4c", 0.2908, 0.25, 0.5853], ["O", "4c", 0.4444, 0.25, 0.9119], ["O", "8d", 0.1141, 0.0058, 0.8019], ["H", "4c", 0.2491, 0.25, 1.0088]], "relaxed_in": "r²SCAN+U (U = 3 eV on Cu and 1 eV on V)", "starting_structure": "a measured one from the Crystallography Open Database"}, "values": {"filled_shells": {"Pb 6s": {"electrons_per_atom": 1.9, "centre_eV": -5.16, "lower_mark_eV": -7.4, "upper_mark_eV": -0.5}, "Pb 6p": {"electrons_per_atom": 0.8, "centre_eV": -3.28, "lower_mark_eV": -5.0, "upper_mark_eV": -1.1}, "Cu 3d": {"electrons_per_atom": 9.2, "centre_eV": -3.28, "lower_mark_eV": -5.4, "upper_mark_eV": -1.2}, "V 3d": {"electrons_per_atom": 2.9, "centre_eV": -3.32, "lower_mark_eV": -4.8, "upper_mark_eV": -1.4}, "O 2p": {"electrons_per_atom": 4.9, "centre_eV": -2.72, "lower_mark_eV": -5.5, "upper_mark_eV": -0.8}, "H 1s": {"electrons_per_atom": 0.3, "centre_eV": -6.36, "lower_mark_eV": -7.5, "upper_mark_eV": -3.5}}, "shares_within_0.3_eV_of_the_valence_band_top_percent": {"O 2p": 69, "Pb 6s": 14, "Cu 3d": 9, "V 3d": 4, "Pb 6p": 2, "the rest": 2}, "shares_within_0.3_eV_of_the_conduction_band_bottom_percent": {"Cu 3d": 62, "O 2p": 22, "V 3d": 9, "Pb 6p": 1, "the rest": 5}, "shares_of_the_highest_filled_state_percent": {"O 2p": 72, "Pb 6s": 16, "Cu 3d": 5, "V 3d": 3, "Pb 6p": 2, "the rest": 2}, "shares_of_the_lowest_empty_state_percent": {"Cu 3d": 63, "O 2p": 19, "V 3d": 10, "Pb 6p": 2, "the rest": 6}}, "ground_state": {"method": "r²SCAN+U", "program": "our DFT code", "energy_above_hull_meV_per_atom": 0, "magnetic_order": "antiferromagnetic"}, "notes_on_the_results": {"notes": ["The remaining notes are on the crystal's structure and ground state.", "The electrons with a U may settle in several states, and this is the lowest that a search found in this cell."]}, "run_times": {"this_property": ["Our DFT code, r²SCAN+U single point with density of states (36 atoms, 48 k-points, 378-point k-mesh for the density of states, spin-polarised): 4.3 min on 16 vCPUs (AMD EPYC)."]}}